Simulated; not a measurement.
{"formula": "RbSiAsS4", "space_group": "P2_1/m", "property": "refractive index and optical absorption", "method": {"name": "r²SCAN+rVV10 by independent particles, moved to HSE06's gap, without excitons, local fields, phonons or spin–orbit coupling", "program": "dft", "known_error": "In our tests on 54 crystals with direct gaps over 1.2 eV, it missed the refractive index measured below the gap by 3% on average, while Abbe numbers were about a quarter too high, and absorption near the edge was often only half the measured."}, "notes": ["Local fields, which are strong in a molecule or a molecular ion, would lower the index most along its bonds, and can halve the birefringence.", "The onsets share the error of HSE06's gap. In our tests on 150 semiconductors to which it gave 1 to 4 eV, HSE06 missed the measured gap by 0.3 eV on average, and was up to about 1 eV too narrow in ionic ones.", "Coordinates of k are in the reciprocal axes of the conventional cell.", "The remaining notes are on the crystal's structure and ground state.", "The gap in r²SCAN+rVV10 is typically 20 to 30% too narrow, by our tests."], "caution": "The crystal's structure or ground state is in some doubt; see the notes after the results.", "values": {"refractive_index_at_long_wavelengths": 2.26, "electronic_permittivity": 5.11, "refractive_index_at_589_nm": 2.39, "refractive_index_at_589_nm_by_polarisation": {"along c": 2.28, "perpendicular to the bc plane": 2.41, "along b": 2.46}, "birefringence_at_long_wavelengths": 0.141, "birefringence_at_589_nm": 0.186, "abbe_number": 12, "onset_of_direct_absorption_at_1_per_μm_eV": 3.21, "onset_above_band_gap_eV": 0.28, "onset_of_direct_absorption_at_10_per_μm_eV": 3.53, "direct_absorption_at_589_nm_per_μm": 0, "efficiency_of_an_ideal_solar_cell_0.5_μm_thick_by_direct_absorption_percent": 2.7}, "structure": {"cell": {"a": 6.423, "b": 6.532, "c": 9.152, "beta": 110.38}, "sites": [["Rb", "2e", 0.2299, 0.25, 0.4482], ["Si", "2e", 0.7467, 0.25, 0.8263], ["As", "2e", 0.2824, 0.25, 0.0322], ["S", "2e", 0.9031, 0.25, 0.6671], ["S", "2e", 0.9475, 0.25, 0.071], ["S", "4f", 0.4812, 0.0052, 0.2076]], "relaxed_in": "r²SCAN+rVV10", "starting_structure": "a calculated one from the Alexandria database"}, "ground_state": {"method": "r²SCAN+rVV10", "program": "dft", "energy_above_hull_meV_per_atom": 43, "magnetic_order": "none"}, "notes_on_the_results": {"notes": ["Every transition is moved up by 0.68 eV, which makes the least direct gap 3.03 eV, as in HSE06. The band gap in HSE06 is 2.92 eV, and without phonons nothing is absorbed between the two.", "The transition across r²SCAN+rVV10's least direct gap, at the zone-boundary point k = (0.5, 0, −0.5), is forbidden or nearly so: its Kane energy 2|p|²/m is under 0.01 eV. The first transition at that point whose mean Kane energy is 1 eV or more lies 0.94 eV higher.", "The polarisations' onsets lie close together: their spread, from where one reaches 1 per μm to where all do, is 0.05 eV.", "Up to 10 eV, the mean ε₂, smoothed by 0.1 eV, has peaks of 6.9 at 5.0 eV, 8.2 at 7.0 eV and 7.5 at 8.3 eV.", "Sunlight (AM1.5G) offers 2.3 mA/cm² above the band gap of 2.92 eV, of which a film 500 nm thick on a mirror, with no reflection at its front, absorbs 1.1 by direct transitions. With only the radiative loss of a perfect absorber with that gap, a film's efficiency would be 2.7%.", "The remaining notes are on the crystal's structure and ground state.", "The crystal's relaxation moved far from the starting structure."]}, "run_times": {"this_property": ["HSE06 single point with band energies (14 atoms, 24 k-points, bands at 6 k-points): 26 s on 16 vCPUs (Intel Xeon).", "r²SCAN+rVV10 single point with independent-particle optics (14 atoms, 54 k-points, 118 bands, k·p interpolation between the k-points): 38 s on 4 vCPUs (AMD EPYC).", "r²SCAN+rVV10 single point with independent-particle optics (14 atoms, 54 k-points, 1 k-point for the optics, 25 empty bands): 20 s on 4 vCPUs (AMD EPYC).", "Together these used 11 vCPU-minutes."]}}